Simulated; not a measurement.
{"formula": "CaRhSn", "space_group": "Pnma", "property": "electric field gradients and quadrupole couplings", "method": {"name": "r²SCAN", "program": "dft", "known_error": "In our tests on 74 crystals, 83 quadrupole couplings of various elements lay typically 10% from the measured ones, and within 25% four times in five, though small ones can be far off."}, "notes": ["The gradients are for atoms at rest. Vzz is the tensor's principal value of largest size. A coupling is the size of eQVzz/h, for the isotope's tabulated quadrupole moment Q (Stone, IAEA, INDC(NDS)-0833, 2021).", "Spin–orbit coupling is left out, which can move the gradients at and beside Sn. In our tests it moved some heavy elements' by next to nothing, and Bi's in Bi₂Se₃ by over half."], "caution": "Some of these results are doubtful; see the notes after them.", "structure": {"cell": {"a": 7.278, "b": 4.53, "c": 7.92}, "sites": [["Ca", "4c", 0.0214, 0.25, 0.1816], ["Rh", "4c", 0.2909, 0.25, 0.8901], ["Sn", "4c", 0.1617, 0.25, 0.5726]], "relaxed_in": "r²SCAN", "starting_structure": "a calculated one from the Alexandria database"}, "values": {"sites": {"Ca": {"Vzz_1e21_V_per_m2": 1.28, "asymmetry": 0.27, "Vzz_axis": "at 35° to its shortest bond (to Rh)", "isotope": "43Ca", "quadrupole_coupling_size_MHz": 1.26, "highest_NQR_line_MHz": 0.268}, "Rh": {"Vzz_1e21_V_per_m2": 5.27, "asymmetry": 0.4}, "Sn": {"Vzz_1e21_V_per_m2": 8.84, "asymmetry": 0.79}}}, "ground_state": {"method": "r²SCAN", "program": "dft", "energy_above_hull_meV_per_atom": 26, "magnetic_order": "none"}, "notes_on_the_results": {"notes": ["At Rh and Sn, a coarser mesh of k-points may change the gradient by up to a quarter, or by 0.04 × 10²¹ V/m² where it is small.", "The remaining notes are on the crystal's structure and ground state.", "Started from a learned potential's guess instead, DFT relaxes the crystal into another form, with space group Pnma and 21.98 Å³ per atom, which is 26 meV per atom lower.", "The crystal lies 26 meV per atom above another structure of this formula, one from OQMD in space group Pnma too, with much the same sites."]}, "run_times": {"this_property": ["r²SCAN single point with electric field gradients (12 atoms, 672 k-points): 18 s on 16 vCPUs (AMD EPYC).", "r²SCAN single point with electric field gradients (12 atoms, 320 k-points): 26 s on 4 vCPUs (AMD EPYC).", "Together these used 6.5 vCPU-minutes."]}}